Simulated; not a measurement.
{"title": "Electromigration barriers: the Al vacancy on Al3Nb(001)", "crystal": {"formula": "Al3Nb", "structure": "D022", "space group": "I4/mmm (139)", "r²SCAN conventional cell's edges in Å, and its angles": [3.834, 3.834, 8.579, 90.0, 90.0, 90.0]}, "face": "An ideal cut, bare and relaxed, with no search for a reconstruction or segregation. It has Al outermost. Of this plane's 2 ideal cuts it's the lowest in r²SCAN, at the exact composition. Those cuts are all between whole layers. A face with only part of its top layer wasn't among them, and can be lower.", "method": "Plane-wave PAW DFT, in a periodic slab of 80 atoms, 8.6 Å thick, with its lowest layers held, about 15 Å of vacuum and a dipole correction, at the perfect crystal's lattice at 0 K, with no spin–orbit coupling or zero-point energy. The learned potential PET-MAD proposed the starting structures, and gives none of the values. Structures and vibrations are r²SCAN's, without spin, with 0.25 eV of Gaussian smearing and k-points about 0.20 Å⁻¹ apart. Energies are single points on an interpolated mesh that is twice as fine, extrapolated from 0.15 eV of smearing to none, each with a search for lower electronic and magnetic states at 0.29 Å⁻¹. PBEsol and RPBE take those structures, scaled to their own volumes of the crystal. The smooth cutoff's middle is 360 eV in r²SCAN and 360 eV in the others.", "lab_check": "This method missed its lab check. The main method differed from 11 measured barriers of a metal's own adatom, on faces of Al, Cu, Ir, Rh and W, by 22% on average (9 too high), and gave no value for 1 more. Our limit for passing is 20%. Vacancies, formation energies and compounds' faces are unchecked.", "our_tests": "In r²SCAN, on pure metals, larger slabs moved 47 defects' easiest barriers on average by 5% of their mean size (0.29 eV at most, and 8 by over 10%), their formation energies by 10% (0.22 eV, and 22), and 39 activation energies by 4% (0.28 eV, and 7). Denser k-points moved barriers and activation energies by under 1% on average, and δD's prefactor by up to twofold. Compounds' faces weren't tested so. A search can miss a lower form or route. ", "about": "As this defect travels it carries 1 Al atom the other way. A migration barrier is the highest saddle of the lowest route found on which the defect advances without end, over the lowest form that has the same atoms, which needn't lie on that route. How much it carries depends on its number too, so the activation energy adds its formation energy, with atoms taken from or given to the bulk. That is an effective energy at 300 °C, with the chemical potentials that the bulk's single defects set at the exact composition. δD is its number per area in equilibrium, with its vibrations' entropy, times its diffusion coefficient and an atom's volume, on a terrace with no steps or thermal expansion. Neither δD nor the activation energy is given where it forms for under 0.15 eV in this slab, since a face with so cheap a defect wouldn't stay as it was cut. Rates are from classical harmonic transition-state theory, with the forms in equilibrium with each other, and are poor for barriers under about 0.15 eV. All methods use r²SCAN's vibrations of all the free atoms, in which any mode under 1.0 THz counts as that, but for a saddle's unstable one. Diffusion is that of a walk on the listed hops. A hop with no prefactor of its own takes that of r²SCAN's limiting one, and a form with no vibrations of its own takes the entropy of r²SCAN's lowest. The walk's count of parallel paths can be threefold off. The temperatures stand for a working chip, an accelerated test and the hottest step in making its wiring, at zero pressure. The current's force isn't calculated here. Lengths are in Å, volumes in Å³, charges in e and moments in μB. Bader charges are rough, and are left out where the program found their basins unstable.", "search": {"about": "The potential tried hops of near atoms of either element into an empty site, and of two in a chain where one alone fell back. The defect had to stay within about 5 Å across, with at most three further misplaced atoms or empty sites, and no deeper than 1.6 Å. It sought no saddle over 7 eV. r²SCAN screened the likely hops by single points, and refined the lowest routes by climbing-image elastic bands.", "on the potential": {"forms": 1, "elastic bands": 5}, "in r²SCAN": {"single points": 3, "relaxations": 1, "elastic bands": 1}}, "effective formation energy of its lowest form, eV": {"PBEsol": -0.06, "RPBE": -0.09}, "supercell": [[7.669, -7.669, 0.0], [7.669, 7.669, 0.0], [0.0, 0.0, 24.0]], "top layers of the clean face, in r²SCAN": {"Al": {"mean Bader charge": 0.04, "mean moment": 0.06}}, "forms, with energies over each method's lowest": [{"form": 1, "energy, eV": {"r²SCAN": 0.0, "PBEsol": 0.0, "RPBE": 0.0}, "in r²SCAN": {"parts": [{"part": "Al vacancy", "site's depth under the top": 0.0, "neighbours": {"Al": "4 at 2.65, 2 at 2.81", "Nb": "2 at 2.87"}, "neighbours in the perfect cell": {"Al": "4 at 2.71, 2 at 2.85", "Nb": "2 at 2.85"}, "neighbours' mean Bader charges": {"Al": 0.08, "Nb": -0.52}}], "structure": {"elements, in order": "Al24Nb8Al39Nb8", "positions": [[7.669, -5.7518, 6.5], [1.9173, 0.0, 6.5], [0.0, 0.0, 8.6447], [3.8345, -1.9173, 6.5], [5.7518, -3.8345, 6.5], [3.8345, -3.8345, 8.6447], [3.8345, 1.9173, 6.5], [5.7518, 0.0, 6.5], [3.8345, 0.0, 8.6447], [11.5036, -1.9173, 6.5], [5.7518, 3.8345, 6.5], [3.8345, 3.8345, 8.6447], [7.669, -1.9173, 6.5], [9.5863, -3.8345, 6.5], [7.669, -3.8345, 8.6447], [7.669, 1.9173, 6.5], [9.5863, 0.0, 6.5], [7.669, 0.0, 8.6447], [7.669, 5.7518, 6.5], [9.5863, 3.8345, 6.5], [7.669, 3.8345, 8.6447], [11.5036, 1.9173, 6.5], [13.4208, 0.0, 6.5], [11.5036, 0.0, 8.6447], [1.9173, 1.9173, 8.6447], [5.7518, -1.9173, 8.6447], [5.7518, 1.9173, 8.6447], [5.7518, 5.7518, 8.6447], [9.5863, -1.9173, 8.6447], [9.5863, 1.9173, 8.6447], [1.9173, -1.9173, 8.6447], [5.7518, -5.7518, 8.6447], [1.9148, 0.0021, 10.7994], [7.6694, -5.7516, 10.8216], [1.8902, 1.9173, 12.9888], [1.8947, 0.0668, 15.022], [5.7548, -3.8362, 10.799], [3.8346, -1.9172, 10.79], [5.7432, -1.9238, 12.9368], [3.8357, -1.9176, 15.0167], [5.7751, -3.9041, 15.021], [5.7517, 0.0021, 10.7985], [3.8319, 1.9173, 10.7987], [5.7498, 1.9173, 12.9698], [3.8028, 1.9175, 15.1069], [5.7498, -0.0128, 15.0626], [5.7517, 3.8326, 10.7986], [11.5037, -1.9171, 10.7902], [5.7433, 5.7582, 12.9373], [11.5049, -1.9168, 15.0169], [5.7495, 3.8471, 15.0624], [9.5839, -3.8364, 10.7992], [7.6693, -1.9214, 10.8024], [9.5951, -1.9238, 12.937], [7.6678, -1.9798, 15.0357], [9.5639, -3.9013, 15.0217], [9.5865, 0.0022, 10.7982], [7.6691, 1.9174, 10.8016], [9.5885, 1.9171, 12.9691], [7.6705, 1.9169, 15.0784], [9.5889, -0.0145, 15.0618], [9.5865, 3.8324, 10.7983], [7.6693, 5.7561, 10.8023], [1.9261, -1.9109, 12.9369], [7.6678, 5.8142, 15.0357], [9.5888, 3.8487, 15.0619], [13.424, 0.0019, 10.7989], [11.5067, 1.9173, 10.7986], [5.779, -5.752, 12.9865], [11.5337, 1.917, 15.1056], [13.4445, 0.07, 15.0212], [0.0006, -0.0206, 12.9409], [3.8273, -3.8368, 12.9365], [3.8421, 0.0021, 12.9371], [3.8421, 3.8328, 12.9367], [7.6693, -3.8137, 12.9409], [7.6691, -0.0042, 12.9751], [7.6692, 3.8387, 12.9755], [11.4964, 0.0021, 12.9364]]}}}], "hops, with energies likewise": [{"hop": 1, "from form": 1, "to form": 1, "moves": ["Al goes 2.59 Å, from Al's site to Al's site"], "saddle, eV": {"r²SCAN": 0.42, "PBEsol": 0.39, "RPBE": 0.4}, "r²SCAN Vineyard prefactor from form 1, THz": 7.1}], "directions": {"in any direction": {"the hops in one period of r²SCAN's route, each in some orientation and sense": [1, 1], "limiting hop": {"r²SCAN": 1, "PBEsol": 1, "RPBE": 1}, "migration barrier, eV": {"r²SCAN": 0.42, "PBEsol": 0.39, "RPBE": 0.4, "spread": "0.03 eV, or 8% of their mean size"}, "rates": {"r²SCAN unstable mode, i THz": 2.5, "r²SCAN Vineyard prefactor from form 1, in the fixed cell, THz": 7.1, "log10 of the passages over one such saddle each way, per second, over the number of defects in the lowest form": {"100 °C": {"r²SCAN": 7.2, "PBEsol": 7.6, "RPBE": 7.5, "spread": 0.4}, "300 °C": {"r²SCAN": 9.2, "PBEsol": 9.4, "RPBE": 9.4, "spread": 0.2}, "400 °C": {"r²SCAN": 9.7, "PBEsol": 9.9, "RPBE": 9.9, "spread": 0.2}}}, "log10 of the defect's own diffusion coefficient at 300 °C, in cm²/s": {"r²SCAN": -6.0, "PBEsol": -5.7, "RPBE": -5.8}, "limiting saddle, in r²SCAN": {"moving atoms": [{"element": "Al", "neighbours": {"Al": "1 at 2.61, 2 at 2.75, 2 at 3.18", "Nb": "1 at 2.70"}, "Bader charge": 0.13}], "structure": {"elements, in order": "Al24Nb8Al39Nb8", "positions": [[7.669, -5.7518, 6.5], [1.9173, 0.0, 6.5], [0.0, 0.0, 8.6447], [3.8345, -1.9173, 6.5], [5.7518, -3.8345, 6.5], [3.8345, -3.8345, 8.6447], [3.8345, 1.9173, 6.5], [5.7518, 0.0, 6.5], [3.8345, 0.0, 8.6447], [11.5036, -1.9173, 6.5], [5.7518, 3.8345, 6.5], [3.8345, 3.8345, 8.6447], [7.669, -1.9173, 6.5], [9.5863, -3.8345, 6.5], [7.669, -3.8345, 8.6447], [7.669, 1.9173, 6.5], [9.5863, 0.0, 6.5], [7.669, 0.0, 8.6447], [7.669, 5.7518, 6.5], [9.5863, 3.8345, 6.5], [7.669, 3.8345, 8.6447], [11.5036, 1.9173, 6.5], [13.4208, 0.0, 6.5], [11.5036, 0.0, 8.6447], [1.9173, 1.9173, 8.6447], [5.7518, -1.9173, 8.6447], [5.7518, 1.9173, 8.6447], [5.7518, 5.7518, 8.6447], [9.5863, -1.9173, 8.6447], [9.5863, 1.9173, 8.6447], [1.9173, -1.9173, 8.6447], [5.7518, -5.7518, 8.6447], [1.9166, -0.0208, 10.7903], [7.6482, -5.7525, 10.7903], [1.9385, 1.9386, 12.7235], [1.1505, 1.1503, 15.0858], [5.7498, -3.8343, 10.7969], [3.8348, -1.9193, 10.7969], [5.7355, -1.9336, 12.932], [3.7932, -1.9138, 15.0029], [5.7552, -3.8757, 15.0029], [5.7482, -0.0036, 10.8046], [3.8546, 1.9179, 10.7714], [5.7512, 1.9176, 12.9402], [3.7932, 1.8884, 14.9933], [5.7001, -0.0284, 15.0498], [5.7564, 3.8392, 10.7979], [11.5082, -1.9127, 10.7979], [5.7569, 5.7569, 12.9658], [11.5156, -1.9123, 15.0597], [5.7567, 3.8466, 15.0597], [9.587, -3.8145, 10.7714], [7.6655, -1.9208, 10.8046], [9.5867, -1.9179, 12.9402], [7.6407, -1.9689, 15.0498], [9.5574, -3.8759, 14.9933], [9.5847, 0.0026, 10.8037], [7.6717, 1.9157, 10.8037], [9.5852, 1.9162, 12.9968], [7.6486, 1.9124, 15.0895], [9.5815, -0.0204, 15.0895], [9.5858, 3.8327, 10.8034], [7.6677, 5.7492, 10.8012], [1.9177, -1.9034, 12.9693], [7.7514, 5.8242, 15.0405], [9.5808, 3.8695, 15.1071], [13.4182, -0.0014, 10.8012], [11.5018, 1.9168, 10.8034], [5.7657, -5.7513, 12.9693], [11.5386, 1.9117, 15.1071], [13.4933, 0.0824, 15.0405], [0.0005, 0.0005, 12.9331], [3.8246, -3.8444, 12.932], [3.8282, 0.0074, 12.9442], [3.8438, 3.8438, 12.9389], [7.6764, -3.8408, 12.9442], [7.6625, -0.0066, 12.9902], [7.6676, 3.8327, 12.9654], [11.5017, -0.0014, 12.9654]]}}}}, "for reference, copper's vacancy on (111), calculated alike": {"migration barrier, eV": {"r²SCAN": 0.74, "PBEsol": 0.75, "RPBE": 0.63}, "activation energy, with its formation, eV": {"r²SCAN": 1.61, "PBEsol": 1.68, "RPBE": 1.35}}, "doubts": ["In r²SCAN the Al vacancy on (001) forms for under 0.15 eV, so in equilibrium this face wouldn't stay as it was cut.", "Some of these results are doubtful; see the notes after them."], "notes_on_the_results": {"doubts": ["The search found other magnetic states, lower by up to 0.03 eV in r²SCAN. Their energies are used, but their structures weren't relaxed again. r²SCAN tends to overstate metals' magnetism.", "In r²SCAN the Al adatom on (001) forms for under 0.15 eV, so in equilibrium this face wouldn't stay as it was cut."]}, "run_times": ["r²SCAN relaxation of the crystal, and its stresses in each functional, in the DFT code (4 atoms): 45 s on 16 vCPUs (AMD EPYC).", "r²SCAN relaxation of the clean face in the DFT code (10 atoms): 4 s on 16 vCPUs (AMD EPYC).", "r²SCAN relaxation, 2 runs (79 to 80 atoms): 14 to 51 s each on 16 vCPUs (Intel Xeon 6975P-C, Intel Xeon Platinum 8488C).", "r²SCAN single point, with a search for lower electronic states, in the DFT code, 3 runs (79 to 80 atoms): 63 to 67 s each on one H100.", "PBEsol single point, with a search for lower electronic states, in the DFT code, 3 runs (79 to 80 atoms): 12 to 14 s each on one H100.", "RPBE single point, with a search for lower electronic states, in the DFT code, 3 runs (79 to 80 atoms): 13 to 17 s each on one H100.", "r²SCAN vibrations in the DFT code (80 atoms): 19 s on one H100.", "search for forms and paths on a learned potential (79 atoms): 144 s on 16 vCPUs (AMD EPYC).", "r²SCAN single points on proposed structures in the DFT code (79 atoms): 10 s on one H100.", "r²SCAN climbing-image elastic band in the DFT code (79 atoms): 19 s on one H100.", "r²SCAN vibrations, for some of the atoms, in the DFT code, 4 runs (79 atoms): 37 to 65 s each on one H100."]}